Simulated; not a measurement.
{"material": "AuSn₄ with Fe on 1 of 4 Au sites", "family": "alloyed compounds of solder joints and wire bonds", "design": {"compound": "AuSn4", "pad_additive": "Fe", "pad_percent": 30, "solder_additive": "none", "solder_percent": 50}, "formula": "Au3FeSn16", "started_from": "a measured structure of the plain compound (Journal of the Less Common Metals, 1984; Crystallography Open Database 1510307)", "space_group_of_that_start": "Aea2", "method": "r²SCAN, at 0 K, with the cell and atoms relaxed and without spin–orbit coupling", "check_against_measurements": {"summary": "For plain compounds the change of volume passed its check against diffraction, where differences between two missed by 1.6 percentage points (root mean square, 106 crystals), or 2.1 for those of Fe and Co (19). So did an additive's effect on it in alloys without Fe or Co, missing by 0.8 in 10 series. The heat was compared with calorimetry on 52 crystals, and on 11 additions, whose effects it missed by 3.7 kJ for each mole of atoms, against a bar of 2.5, and the energy above rivals is unchecked.", "properties": {"change of volume": {"bar": "missed, with an error in an additive's effect of 1.01 percentage points in alloys with Fe or Co, the only ones that missed, against a bar of 1 and 1.7 for predicting no change", "least_change_taken_as_resolved": "2.2 percentage points"}, "heat of reaction": {"bar": "missed, with an error in a change of 11 kJ for each mole of atoms, against a bar of 8 and 27 for predicting no change", "least_change_taken_as_resolved": "11.1 kJ/mol of atoms"}}}, "warnings": "The compound is in the lowest of the ordered structures that were tried, which isn't always the one that is known, and it may form only when hot or under pressure. Most measured compounds of Cu, Ni, Fe and Co give out more heat than is calculated, so a positive heat needn't mean that one doesn't form. The rivals are the elements and a list of binary compounds, calculated in the same way, with no solid solutions or ternary compounds. Phonons aren't tested.", "volume_change_on_forming_from_the_solid_elements_percent": -1.55, "heat_of_formation_kJ_per_mole_of_atoms": -3.25, "energy_above_its_rivals_kJ_per_mole_of_atoms": 4.19, "rivals_lowest_mixture_by_shares_of_the_atoms": {"Fe": 0.05, "Sn": 0.5, "AuSn2": 0.45}, "largest_move_of_an_atom_on_relaxing_angstrom": 0.21, "largest_strain_of_the_cells_shape_percent": 0.4, "passes_the_test_of_stability": true, "test_of_stability": "On relaxing, no atom moves by over 0.6 Å and the cell's shape strains by at most 12%. The crystal also lies at most 5 kJ for each mole of atoms above its rivals, or, if the compound without additives already lies above its own rivals, at most 5 kJ more than that.", "volume_cubic_angstrom_per_atom": 24.878, "density_g_per_cm3": 8.497, "structure_before_relaxing": {"cell_angstrom": [[6.6767, 0.0, 0.0], [3.1583, 8.621, 0.0], [3.1583, -1.1511, 8.5438]], "symbols": ["Au", "Au", "Sn", "Sn", "Sn", "Sn", "Sn", "Sn", "Sn", "Sn", "Au", "Fe", "Sn", "Sn", "Sn", "Sn", "Sn", "Sn", "Sn", "Sn"], "fractional_positions": [[0.0, 0.0, 0.0], [0.0, 0.5, -0.0], [0.2416, 0.1913, 0.0274], [0.2416, 0.6879, 0.8518], [0.2416, 0.5274, 0.1913], [0.2416, 0.3518, 0.6879], [0.7182, 0.48695, 0.31815], [0.7182, 0.65395, 0.82275], [0.7182, 0.31815, 0.98695], [0.7182, 0.82275, 0.15395], [-0.0, 0.5, 0.5], [0.0, -0.0, 0.5], [0.2416, 0.6913, 0.5274], [0.2416, 0.1879, 0.3518], [0.2416, 0.0274, 0.6913], [0.2416, 0.8518, 0.1879], [0.7182, 0.98695, 0.81815], [0.7182, 0.15395, 0.32275], [0.7182, 0.81815, 0.48695], [0.7182, 0.32275, 0.65395]]}, "structure_after_relaxing": {"cell_angstrom": [[6.6915, 0.0085, 0.0097], [3.1762, 8.6635, 0.0225], [3.1763, -1.1345, 8.5889]], "symbols": ["Au", "Au", "Sn", "Sn", "Sn", "Sn", "Sn", "Sn", "Sn", "Sn", "Au", "Fe", "Sn", "Sn", "Sn", "Sn", "Sn", "Sn", "Sn", "Sn"], "fractional_positions": [[-0.01481, 0.00351, 0.00403], [-0.01607, 0.50311, 0.00492], [0.25694, 0.18316, 0.0161], [0.24363, 0.6899, 0.856], [0.24304, 0.52095, 0.19002], [0.25253, 0.35436, 0.68646], [0.71092, 0.49194, 0.32488], [0.72421, 0.65202, 0.81815], [0.7248, 0.31802, 0.9871], [0.71533, 0.82157, 0.15369], [-0.01735, 0.50401, 0.50453], [-0.0161, 0.00476, 0.50328], [0.22802, 0.70459, 0.53017], [0.23975, 0.1791, 0.35328], [0.23248, 0.02741, 0.67798], [0.22321, 0.85742, 0.20614], [0.73983, 0.97785, 0.80347], [0.72807, 0.15477, 0.32894], [0.73533, 0.83006, 0.48065], [0.74464, 0.3019, 0.65064]]}, "additives_sites": "One ordered arrangement, the lowest that the learned potential PET-MAD found on relaxing candidates. It also gave the starting volume.", "moments_from_a_parallel_start_bohr_magnetons": [-0.0, 0.0, -0.0, 0.0, -0.0, 0.0, -0.0, 0.0, -0.0, 0.0, -0.0, 2.37, -0.02, -0.02, -0.02, -0.02, -0.02, -0.02, -0.02, -0.02], "unused_percentage": "Where the design's additive is \"none\", nothing is added, and the percentage beside it has no effect.", "run_times": ["search of arrangements with the learned potential PET-MAD (20 atoms): 19 s on 16 vCPUs (AMD EPYC).", "r²SCAN relaxation of the cell, 3 runs (20 atoms): 765 to 2,310 s each on 16 vCPUs (AMD EPYC, Intel Xeon).", "r²SCAN relaxation of the cell (20 atoms): 1,880 s on 60 vCPUs (AMD EPYC)."]}